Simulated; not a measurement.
{"formula": "VIr", "space_group": "Cmmm", "property": "relaxed structure and ground state", "method": {"name": "PBE0", "program": "dft", "in_general": "The crystal is relaxed with density functional theory in a plane-wave PAW code, using PBE0, a hybrid functional with a quarter of exact exchange, with spin. DFT starts from a learned potential's guess (PET-MAD or PET-OMat) where that lies near the starting structure, and from the starting structure too where the guess goes far. A few collinear magnetic orders are tried wherever a moment survives, and the relaxation keeps the starting symmetry unless such an order lowers it. All this is at 0 K, for perfectly ordered crystals, without zero-point energy, spin–orbit coupling, a Hubbard U or long-range dispersion forces. Here r²SCAN relaxes each crystal first and searches its magnetic orders. PBE0 then relaxes it again on a coarser k-mesh, and its energy is corrected to the usual mesh by the change that r²SCAN shows between the two. In HSE06, where we tested it, that leaves an error of about 2 meV per atom in an insulator, and up to 20 in a metal. Where both functionals give a crystal no moments and a gap of over 0.15 eV, and r²SCAN shows that the coarser mesh displaces its structure, that is corrected in the same way.", "caveats": ["In a magnetic alloy or element, PBE0 has several states of the d orbitals, and one of lower symmetry may lie below this one. In our tests in HSE06 one did in four of eight such metals, by 0.04 to 0.21 eV per atom."]}, "notes": ["In a magnetic alloy or element, PBE0 has several states of the d orbitals, and one of lower symmetry may lie below this one. In our tests in HSE06 one did in four of eight such metals, by 0.04 to 0.21 eV per atom.", "PBE0 began from r²SCAN's result, and ran on a coarser k-mesh. Its energy is corrected to the usual mesh by the change that r²SCAN shows between the two, which in a metal leaves it uncertain by 5 to 20 meV per atom."], "structure": {"cell": {"a": 5.724, "b": 6.73, "c": 2.821}, "sites": [["V", "4g", 0.206, 0, 0], ["Ir", "4j", 0, 0.2827, 0.5]], "relaxed_in": "PBE0", "starting_structure": "a measured one from the Crystallography Open Database", "before_relaxation": {"space_group": "Cmmm", "cell": {"a": 5.791, "b": 6.756, "c": 2.796}, "sites": [["V", "4g", 0.22, 0, 0], ["Ir", "4j", 0, 0.28, 0.5]]}}, "values": {"volume_Å3_per_atom": 13.58, "density_g_per_cm3": 14.86, "formation_energy_eV_per_atom": -0.792, "band_gap_eV": 0.0, "magnetic_order": "antiferromagnetic", "net_spin_moment_μB_per_formula_unit": 0.0, "largest_atomic_spin_moment_μB": 0.8}, "measured": ["Measured at an unlisted temperature: a = 5.791 Å, b = 6.756 Å and c = 2.796 Å (Giessen and Grant, Acta Crystallographica 18, 1080, 1965; COD 2310206). The relaxed volume is 0.7% smaller. In the measured cell, the relaxed fractional coordinates put every atom within 0.09 Å of its measured place."], "notes_on_the_results": {"notes": ["Relaxed VIr: space group Cmmm, 4 atoms in the primitive cell, 13.58 Å³ per atom, 14.86 g/cm³", "Neighbours: V has 3 V (1 at 2.36 and 2 at 2.82 Å) and 8 Ir (4 at 2.64 and 4 at 2.65 Å). Ir has 8 V (4 at 2.64 and 4 at 2.65 Å) and 5 Ir (2 at 2.82, 2 at 2.90 and 1 at 2.92 Å).", "Formation energy: −0.792 eV per atom, from bcc V (space group Im-3m, ferromagnetic in the lowest state that our search found in PBE0, unlike the real metal) and fcc Ir (space group Fm-3m).", "Magnetism: undecided, since the lowest states are too close to rank with confidence. The results here are for one of them, which is antiferromagnetic, with no net moment. That doubt is from r²SCAN's search. Spins are opposed in all of the V–V pairs at 2.36 Å and in none at 2.82 Å. The spins form (110) layers 1.8 to 2.6 Å apart, two up and two down. The moments within atomic spheres, whose radii are about 0.4 of each atom's shortest bond and so grow with it, are V ±0.80 μB. This order is the lowest that a search in r²SCAN found from 13 collinear starts. In r²SCAN itself, the best order with opposed spins lies 1.2 meV per V below the state without moments.", "r²SCAN had relaxed the crystal to 13.59 Å³ per atom.", "Band gap (PBE0): none, so it is a metal."]}, "run_times": {"this_calculation": ["r²SCAN single point, 19 runs: from 4 s (4 atoms, 576 k-points, light settings) to 30 s (8 atoms, 288 k-points, spin-polarised, light settings) on 4 vCPUs (AMD EPYC), summing to 4.8 min.", "r²SCAN single point, 3 runs (8 atoms, spin-polarised): from 26 s (792 k-points) to 34 s (2,016 k-points) on 16 vCPUs, summing to 92 s.", "r²SCAN relaxation (4 atoms, 686 k-points, 7 steps): 11 s on 4 vCPUs (AMD EPYC).", "r²SCAN relaxation, 4 runs: from 11 s (4 atoms, 4,056 k-points, 6 steps) to 1.8 min (8 atoms, 2,016 k-points, spin-polarised, 7 steps) on 16 vCPUs, summing to 3.2 min.", "PBE0 single point, 2 runs: 50 s (4 atoms, 432 k-points) and 13 min (8 atoms, 216 k-points, spin-polarised) on 16 vCPUs (AMD EPYC).", "PBE0 relaxation, 2 runs (6 steps): 3.8 min (4 atoms, 432 k-points) and 23 min (8 atoms, 216 k-points, spin-polarised) on 16 vCPUs.", "Together these used 12 vCPU-hours."]}}